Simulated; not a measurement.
{"formula": "CuCrHfS4", "space_group": "P2", "property": "altermagnetism and spin splitting", "method": {"name": "r²SCAN", "program": "dft", "known_error": "Its classing of a given order agreed with a second analysis for all 137 antiferromagnets in our tests, so it is as sure as the calculated order and structure."}, "notes": ["The values leave out spin–orbit coupling.", "The remaining notes are on the crystal's structure and ground state.", "r²SCAN can choose the wrong magnetic order, or give one to a crystal that really has none."], "caution": "The crystal's structure or ground state is in some doubt; see the notes after the results.", "values": {"is_altermagnet": false, "largest_spin_moment_within_a_sphere_μB": 2.78}, "structure": {"cell": {"a": 5.972, "b": 7.187, "c": 6.088, "beta": 97.27}, "sites": [["Cu", "1a", 0, 0, 0], ["Cu", "1a", 0, 0.4552, 0], ["Cr", "1c", 0.5, 0.0708, 0], ["Cr", "1d", 0.5, 0.3263, 0.5], ["Hf", "1c", 0.5, 0.5593, 0], ["Hf", "1d", 0.5, 0.8334, 0.5], ["S", "2e", 0.2572, 0.5654, 0.311], ["S", "2e", 0.2571, 0.828, 0.8135], ["S", "2e", 0.264, 0.3089, 0.7999], ["S", "2e", 0.2699, 0.0829, 0.2981]], "relaxed_in": "r²SCAN", "starting_structure": "a calculated one from the Alexandria database"}, "ground_state": {"method": "r²SCAN", "program": "dft", "energy_above_hull_meV_per_atom": 81, "magnetic_order": "antiferromagnetic"}, "notes_on_the_results": {"notes": ["In the calculated order, spins are parallel out to 6.09 Å, and opposed in all of the Cr1–Cr2 pairs at 6.16 Å and in none at 6.61 Å. An element's sites are numbered as they come in the structure. The real crystal's pattern can be another.", "It isn't an altermagnet, since a translation takes one spin's atoms to the other's, which makes the two spins' bands the same at every k-point. None of the orders that were searched is one.", "The remaining notes are on the crystal's structure and ground state.", "The crystal lies 81 meV per atom above another structure of this formula, one from the Materials Project in space group Imma.", "Without a U, the gap in r²SCAN of a compound with moments on an open d shell can be several times too narrow."]}}